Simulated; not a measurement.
{"formula": "AlAsO4", "space_group": "I-4", "property": "elastic stiffness", "method": {"name": "r²SCAN, from the stresses under strains of about 1% with the atoms relaxed, at 0 K", "program": "dft", "known_error": "In our tests of r²SCAN on semiconductors and insulators without moments, the bulk modulus was typically 6% from the measured one (167 crystals), and the shear modulus 4%, mostly too high (57)."}, "notes": ["The constants are the independent ones, in Voigt's notation, with x along a and y in the plane of a and b.", "The first three moduli are a polycrystal's, as Hill's means of Reuss's and Voigt's bounds, and they give the sound speeds and the Debye temperature. The hydrostatic bulk modulus is a single crystal's, in the limit of zero pressure. The minimum conductivity is Cahill's estimate of what vibrations alone would carry in the same solid fully disordered, at high temperature, and isn't the crystal's.", "An elastically stable crystal can still have unstable vibrations.", "The remaining notes are on the crystal's structure and ground state.", "A real form can lie above another if it is made at high pressure or temperature. DFT can also misrank two forms, as r²SCAN puts rutile above anatase, and hcp Co above bcc.", "The gap in r²SCAN is typically 20 to 30% too narrow, by our tests."], "caution": "The crystal's structure or ground state is in some doubt; see the notes after the results.", "values": {"bulk_modulus_GPa": 23.0, "shear_modulus_GPa": 19.2, "young_modulus_GPa": 45.0, "poisson_ratio": 0.17, "elastically_stable": true, "elastic_constants_GPa": {"C11": 59.2, "C12": -14.0, "C13": 17.8, "C33": 52.9, "C44": 16.6, "C66": 19.3, "C16": -0.6}, "density_g_per_cm3": 2.82, "hydrostatic_bulk_modulus_GPa": 22.1, "bulk_modulus_bounds_GPa": [22.1, 23.8], "shear_modulus_bounds_GPa": [17.8, 20.5], "universal_anisotropy_index": 0.82, "bulk_over_shear_modulus": 1.2, "young_moduli_along_x_y_z_GPa": [45.7, 45.7, 38.9], "linear_compressibilities_along_x_y_z_per_TPa": [20.0, 20.0, 5.46], "longitudinal_sound_speed_km_per_s": 4.15, "transverse_sound_speed_km_per_s": 2.61, "mean_sound_speed_km_per_s": 2.87, "debye_temperature_K": 337, "minimum_lattice_thermal_conductivity_W_per_m_K": 0.81}, "measured": ["Measured on AlAsO4 (trigonal, P3121): bulk modulus 36 GPa.", "Measured on AlAsO4 (trigonal, P3121): density 3.25 g/cm³ (298 K).", "Measured on AlAsO4 (trigonal, P3121): density 3.359 g/cm³.", "Measured on AlAsO4 (trigonal, P3121): density 3.36 g/cm³ (293 K, X-ray density)."], "structure": {"cell": {"a": 5.088, "c": 7.556}, "sites": [["Al", "2a", 0, 0, 0], ["As", "2c", 0, 0.5, 0.25], ["O", "8g", 0.1268, 0.2587, 0.126]], "relaxed_in": "r²SCAN", "starting_structure": "a calculated one from the Materials Project"}, "ground_state": {"method": "r²SCAN", "program": "dft", "energy_above_hull_meV_per_atom": 13, "magnetic_order": "none"}, "notes_on_the_results": {"notes": ["The remaining notes are on the crystal's structure and ground state.", "The crystal lies 13 meV per atom above another structure of this formula, a measured one (COD 9008401) in space group P3_221."]}, "run_times": {"this_property": ["r²SCAN relaxation in a fixed cell for the elastic constants, 3 runs (6 atoms, 6×6×6 k-mesh): from 11 s (1 step) to 31 s (5 steps) on 4 vCPUs (AMD EPYC), summing to 71 s.", "r²SCAN relaxation in a fixed cell for the elastic constants, 2 runs (6 atoms, 6×6×6 k-mesh, 5 steps): 16 to 18 s each on 16 vCPUs (AMD EPYC).", "Together these used 14 vCPU-minutes."]}}